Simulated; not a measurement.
{"formula": "TiSi", "space_group": "Pnma", "property": "electric field gradients and quadrupole couplings", "method": {"name": "r²SCAN", "program": "dft", "known_error": "In our tests on 74 crystals, 83 quadrupole couplings of various elements lay typically 10% from the measured ones, and within 25% four times in five, though small ones can be far off."}, "notes": ["The gradients are for atoms at rest. Vzz is the tensor's principal value of largest size. A coupling is the size of eQVzz/h, for the isotope's tabulated quadrupole moment Q (Stone, IAEA, INDC(NDS)-0833, 2021)."], "caution": "Some of these results are doubtful; see the notes after them.", "values": {"sites": {"Ti": {"Vzz_1e21_V_per_m2": 0.71, "asymmetry": 0.86, "Vzz_axis": "along b", "isotope": "49Ti", "quadrupole_coupling_size_MHz": 4.24, "highest_NQR_line_MHz": 0.835}, "Si": {"Vzz_1e21_V_per_m2": -1.27, "asymmetry": 0.43}}}, "structure": {"cell": {"a": 6.513, "b": 3.628, "c": 4.99}, "sites": [["Ti", "4c", 0.1759, 0.25, 0.1282], ["Si", "4c", 0.044, 0.25, 0.6449]], "relaxed_in": "r²SCAN", "starting_structure": "a calculated one from the Materials Project"}, "ground_state": {"method": "r²SCAN", "program": "dft", "energy_above_hull_meV_per_atom": 0, "magnetic_order": "none"}, "notes_on_the_results": {"notes": ["At Si, a coarser mesh of k-points may change the gradient by up to a quarter, or by 0.04 × 10²¹ V/m² where it is small.", "Where the asymmetry is near 1, Vzz's sign and axis say little."]}, "run_times": {"this_property": ["r²SCAN single point with electric field gradients, 2 runs (8 atoms): 7 s (1,512 k-points) and 8 s (3,380 k-points) on 16 vCPUs (AMD EPYC)."]}}